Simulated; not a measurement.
{"formula": "Na10Mn2O9", "space_group": "P-1", "property": "Bader charges", "method": {"name": "r²SCAN+U (U = 1.7 eV on Mn), with Bader's analysis of the density", "program": "our DFT code", "known_error": "In our tests on over 100 crystals, our DFT code's and VASP's mean charges of an element differed by 0.01 e in the median, and by about 0.3 e at most, in perchlorates, where our DFT code's match a calculation with all the electrons."}, "notes": ["Sites are numbered by element in the order of the structure's list, and are given only where an element's atoms differ by 0.05 e or more.", "A Bader charge is not an oxidation state: in a salt it's usually smaller, and in an alloy it also counts how the atoms share the space.", "Our own script averages the atoms' charges, and gives any maximum of the density on a bond between two like atoms of a non-metal or metalloid to those atoms.", "The remaining notes are on the crystal's structure and ground state.", "In our tests on oxides, the gap in r²SCAN with a U missed measured ones by 0.5 eV on average, and was about as often too wide as too narrow.", "r²SCAN+U can choose the wrong magnetic order, or give one to a crystal that really has none."], "caution": "The crystal's structure or ground state is in some doubt; see the notes after the results.", "values": {"mean_charges_e": {"Na": 0.86, "Mn": 1.8, "O": -1.35}, "charges_of_unlike_sites_e": {"O1": -1.59, "O2": -1.32, "O3": -1.31, "O4": -1.35, "O5": -1.3}, "mean_basin_volumes_Å3": {"Na": 9.4, "Mn": 9.3, "O": 20.7}}, "structure": {"cell": {"a": 6.078, "b": 6.137, "c": 9.039, "alpha": 91.46, "beta": 92.41, "gamma": 117.55}, "sites": [["Na", "2i", 0.0022, 0.313, 0.4071], ["Na", "2i", 0.1248, 0.376, 0.085], ["Na", "2i", 0.1497, 0.9219, 0.2143], ["Na", "2i", 0.3568, 0.0855, 0.8992], ["Na", "2i", 0.4444, 0.2429, 0.5476], ["Mn", "2i", 0.3756, 0.6284, 0.7534], ["O", "1a", 0, 0, 0], ["O", "2i", 0.1385, 0.3749, 0.6448], ["O", "2i", 0.309, 0.6857, 0.9349], ["O", "2i", 0.3561, 0.3977, 0.3033], ["O", "2i", 0.4117, 0.9085, 0.6752]], "relaxed_in": "r²SCAN+U (U = 1.7 eV on Mn)", "starting_structure": "a calculated one from the Alexandria database"}, "ground_state": {"method": "r²SCAN+U", "program": "our DFT code", "energy_above_hull_meV_per_atom": 76, "magnetic_order": "ferromagnetic", "kind_of_order_is_decided_in_this_method": false}, "notes_on_the_results": {"notes": ["The remaining notes are on the crystal's structure and ground state.", "The magnetic order is undecided, since the lowest states are too close to rank with confidence.", "The gap depends on the order: in r²SCAN+U and on the same k-points, another state, with opposed spins and no net moment, has a gap that is 0.13 eV wider."]}, "run_times": {"this_property": ["Our DFT code, r²SCAN+U single point with Bader charges (21 atoms, 144 k-points, spin-polarised): 56 s on 16 vCPUs (Intel Xeon)."]}}